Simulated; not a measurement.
{"formula": "GdRh", "space_group": "Pm-3m", "property": "the elastic constants, and the bulk, shear and Young's moduli, in a hybrid", "method": {"name": "small strains in a hybrid, starting from the crystal as relaxed in B3LYP", "program": "dft", "run_in": "B3LYP", "in_general": "The crystal is strained slightly along each independent direction, in the hybrid that relaxed it and its own magnetic order. Each cell's atoms are relaxed on a coarse k-mesh, and r²SCAN's change of stress on a fine one corrects for that, except in a magnetic or correlated insulator, or where a strain nearly closes r²SCAN's gap. The moduli are Hill's means at 0 K. The DFT code relaxes the crystal and each strained cell's atoms, and gives the stresses. Our own scripts combine them and fit the constants."}, "caution": "Some of these results are doubtful; see the notes after them.", "structure": {"cell": {"a": 3.501}, "sites": [["Gd", "1a", 0, 0, 0], ["Rh", "1b", 0.5, 0.5, 0.5]], "relaxed_in": "B3LYP", "starting_structure": "a measured one from the Crystallography Open Database"}, "values": {"bulk_modulus_in_GPa": 99, "shear_modulus_in_GPa": 34, "Young's_modulus_in_GPa": 91}, "notes_on_the_results": {"notes": ["The DFT code strained the relaxed crystal in B3LYP. Its largest moment is 7.10 μB. Its stresses are corrected for a coarse k-mesh by runs of r²SCAN. r²SCAN has next to no gap there, so that correction is rough. With unscreened exchange a metal's shear constants may be further off. HSE06 is poor for d metals. In a magnetic alloy or element, B3LYP has several states of the d orbitals, and one of lower symmetry may lie below this one. In our tests in HSE06 one did in four of eight such metals, by 0.04 to 0.21 eV per atom.", "Elastic constants in GPa (atoms relaxed under strains of about 2%): C₁₁ = 162, C₁₂ = 67.6, C₄₄ = 27.0.", "A polycrystal, by Hill's mean: bulk modulus 98.9 GPa, shear modulus 33.8 GPa, Young's modulus 90.9 GPa, Poisson's ratio 0.35.", "With 1,372 k-points on the coarse mesh in place of 1,331, the bulk and shear moduli are 97.8 and 34.3 GPa, and single strains' stiffnesses move by up to 3%.", "Held at the hybrid's lattice and not its own, and with its atoms relaxed, r²SCAN gives a bulk modulus of 87.3 GPa and a shear modulus of 31.5 GPa."], "on_the_method": {"caveats": ["The DFT code strained the relaxed crystal in B3LYP. Its largest moment is 7.10 μB. Its stresses are corrected for a coarse k-mesh by runs of r²SCAN.", "With 1,372 k-points on the coarse mesh in place of 1,331, the bulk and shear moduli are 97.8 and 34.3 GPa, and single strains' stiffnesses move by up to 3%.", "r²SCAN has next to no gap there, so that correction is rough. With unscreened exchange a metal's shear constants may be further off. HSE06 is poor for d metals. In a magnetic alloy or element, B3LYP has several states of the d orbitals, and one of lower symmetry may lie below this one. In our tests in HSE06 one did in four of eight such metals, by 0.04 to 0.21 eV per atom."]}}, "run_times": {"this_calculation": ["r²SCAN relaxation in a fixed cell for the elastic constants, 3 runs (2 atoms, 23×23×23 k-mesh, spin-polarised, 1 step): 20 to 89 s each on 16 vCPUs, summing to 2.5 min.", "B3LYP relaxation in a fixed cell for the elastic constants, 3 runs (2 atoms, 11×11×11 k-mesh, spin-polarised, 1 step): 1.7 to 4.3 min each on 16 vCPUs (Intel Xeon), summing to 9.8 min.", "r²SCAN single point for the elastic constants, 6 runs (2 atoms, spin-polarised): from 8 s (11×11×11 k-mesh) to 43 s (23×23×23 k-mesh) on 4 vCPUs (Intel Xeon), summing to 2.6 min.", "r²SCAN single point for the elastic constants, 2 runs (2 atoms, 23×23×23 k-mesh, spin-polarised): 63 to 82 s each on 16 vCPUs (Intel Xeon).", "B3LYP single point for the elastic constants, 2 runs (2 atoms, 1,372 k-points, spin-polarised): 3.2 to 4.9 min each on 16 vCPUs.", "Together these used 6.3 vCPU-hours."]}}